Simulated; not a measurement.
{"property": "energy of a planar fault in a random alloy", "host": "Al", "host_structure": "fcc", "alloy": "Al(1−x)Mg(x) at x = 0.167", "fault": "intrinsic stacking fault on (1 1 1)", "series": ["The intrinsic stacking fault on (1 1 1) in fcc Al(1−x)Mg(x)"], "definition": "The energy is the excess over the same cell before it slips, for each unit of area. It's the mean over six planes, each slipped in turn, with no atoms changing places, and so with no segregation. The alloy is taken as random, in the host's structure, and needn't be stable so.", "method": "r²SCAN, with plane waves and PAW, in a leaning periodic cell of 72 atoms with no vacuum, and one fault in its 14 Å. The cell is a special quasirandom one of our own making, with as many guests in each plane, annealed so that their pairs, and the changes in those on slipping, are near a random alloy's. Its volume and atoms were relaxed. After each slip the atoms and the cell's height relaxed again. The plane waves faded out smoothly about a cutoff of 300 eV, with Gaussian smearing of 0.2 eV, and energies are taken to zero width. It was relaxed on 4×4×3 k-points, and its energy is on 9×9×6. The DFT code's search for lower electronic states ran on each final structure, on the coarser mesh, and included magnetic ones. PBEsol and RPBE repeated every slip as single points on r²SCAN's structures, at 300 and 300 eV. The structures were scaled by 1.005 for PBEsol and 1.018 for RPBE, which brings the pure host to that functional's own volume. There is no spin–orbit coupling, and no vibration or temperature. r²SCAN took 3 such cells, from different seeds, and the energy is their mean. The other methods took the first alone, and add r²SCAN's change from that to the mean. The details below are the first's.", "known_errors": "The changes from the pure host missed their check against six measured alloys, of Cu, Ag, Ni and Ge. All fell, as measured, but five fell too far, and the median error was 91% (19 mJ/m²). In Cu that can take the energy below zero, where the measured ones stay positive. The one semiconductor was GeSi, whose measured change is within its own error. Real alloys needn't be random. Denser k-meshes moved three metallic alloys' energies by about 2 mJ/m² or less, which is up to a third of a small one. Six pure metals in this short cell were within 3 mJ/m² of their own records, which is 16% for Ag. Dilute cells from different seeds can be alike, and then understate the error. ", "fault_energy_mJ_per_m2": {"r2SCAN": 115, "PBEsol": 99.9, "RPBE": 92.7}, "by_cell_r2SCAN_mJ_per_m2": [111, 116, 119], "by_slip_mJ_per_m2": {"r2SCAN": [112, 105, 108, 115, 110, 117], "PBEsol": [96.7, 91.2, 92.4, 98.9, 95.5, 101], "RPBE": [89.5, 84.2, 85.1, 91.4, 88.2, 93.6]}, "standard_deviation_of_single_slips_r2SCAN_mJ_per_m2": 4.5, "at_the_fault_r2SCAN": {"on_the_coarser_mesh_mJ_per_m2": 111, "bonds_across_a_plane": {"Al–Al": {"count": 25.0, "mean_ang": 2.888}, "Al–Mg": {"count": 10.0, "mean_ang": 2.914}, "Mg–Mg": {"count": 1.0, "mean_ang": 2.939}}}, "before_the_slip_r2SCAN": {"a_ang": 4.072, "a_over_the_host's": 1.0194, "bonds_in_the_cell": {"Al–Al": {"count": 300.0, "mean_ang": 2.867}, "Al–Mg": {"count": 120.0, "mean_ang": 2.907}, "Mg–Mg": {"count": 12.0, "mean_ang": 2.934}}, "mean_bader_charges_e": {"Al": -0.3, "Mg": 1.51}, "cell_ang": [[8.639, -4.987, 0.0], [0.0, 9.975, 0.0], [0.0, 0.0, 14.107]], "atoms_ang": ["Al 1.438 0.817 1.175", "Al 2.804 3.274 1.181", "Al 4.293 0.818 1.194", "Mg 5.764 3.321 1.164", "Al 7.201 0.825 1.203", "Al 0.028 8.316 1.173", "Al 1.394 5.837 1.222", "Al 2.861 -1.622 1.176", "Mg 4.300 5.869 1.144", "Al 5.780 -1.607 1.140", "Al 7.265 -4.142 1.137", "Al -0.012 3.311 1.192", "Al 2.871 1.627 3.531", "Mg 4.286 4.129 3.583", "Al 5.761 1.621 3.547", "Al 7.262 4.127 3.539", "Al -0.020 6.653 3.517", "Al 1.452 -0.829 3.519", "Al 2.795 6.674 3.523", "Al 4.305 -0.807 3.506", "Mg 5.798 -3.321 3.496", "Al 7.211 -0.790 3.517", "Al 0.056 1.646 3.506", "Al 1.391 4.148 3.537", "Al 0.023 -0.009 5.852", "Al 1.481 2.498 5.879", "Al 2.862 0.020 5.873", "Al 4.318 2.463 5.904", "Al 5.750 0.022 5.856", "Al 7.182 2.472 5.854", "Al 0.004 5.015 5.851", "Al 1.403 7.496 5.835", "Al 2.858 4.947 5.891", "Mg 4.278 -2.515 5.894", "Al 5.793 4.919 5.948", "Mg 7.244 -2.485 5.897", "Al 1.440 0.853 8.225", "Al 2.892 3.294 8.233", "Al 4.301 0.841 8.185", "Al 5.723 3.332 8.218", "Al 7.164 0.786 8.183", "Mg -0.039 8.323 8.235", "Mg 1.462 5.806 8.214", "Al 2.887 -1.624 8.233", "Al 4.352 5.811 8.263", "Al 5.772 -1.659 8.259", "Al 7.186 -4.135 8.263", "Al 0.015 3.300 8.250", "Al 2.852 1.686 10.576", "Al 4.315 4.174 10.542", "Mg 5.804 1.685 10.573", "Al 7.208 4.207 10.598", "Al 0.043 6.665 10.619", "Al 1.429 -0.811 10.605", "Al 2.883 6.655 10.578", "Mg 4.317 -0.825 10.588", "Al 5.771 -3.335 10.586", "Al 7.236 -0.877 10.555", "Al 0.003 1.649 10.584", "Al 1.445 4.115 10.556", "Al 0.006 0.010 12.936", "Al 1.419 2.447 12.925", "Al 2.859 0.011 12.951", "Al 4.299 2.452 12.922", "Al 5.736 0.009 12.984", "Al 7.233 2.533 12.941", "Mg -0.029 4.983 12.936", "Al 1.466 7.536 12.952", "Mg 2.892 4.969 12.913", "Al 4.338 -2.462 12.920", "Al 5.807 4.995 12.871", "Al 7.189 -2.515 12.915"]}, "run_times": ["r²SCAN relaxation of the perfect crystal, in the DFT code (1 atoms): 9 s on 8 vCPUs (AMD EPYC).", "r²SCAN relaxation and single point of the perfect alloy, in the DFT code, 3 runs (72 atoms): 326 to 411 s each on 16 vCPUs (AMD EPYC).", "r²SCAN relaxation and single point of the alloy, slipped on one plane, in the DFT code, 18 runs (72 atoms): 194 to 431 s each on 16 vCPUs (AMD EPYC).", "PBEsol search for the perfect crystal's volume, in the DFT code (1 atoms): 4 s on 8 vCPUs (AMD EPYC).", "PBEsol single points on r²SCAN's structures, in the DFT code, 7 runs (72 atoms): 109 to 141 s each on 16 vCPUs (AMD EPYC).", "RPBE search for the perfect crystal's volume, in the DFT code (1 atoms): 5 s on 8 vCPUs (AMD EPYC).", "RPBE single points on r²SCAN's structures, in the DFT code, 7 runs (72 atoms): 115 to 128 s each on 16 vCPUs (AMD EPYC)."]}